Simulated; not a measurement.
{"formula": "LaTiN2", "space_group": "Pmmn", "property": "orbital make-up of the electronic states", "method": {"name": "r²SCAN, with Löwdin's projections of the states", "program": "our DFT code", "known_error": "In our tests on 61 crystals, our DFT code and VASP agreed within 0.05 eV on a centre and 1 point on a share nine times in ten, but another choice of orbitals often changes a share by 10 to 60% of itself, and typically moves a centre by 0.1 eV, or by 0.3 for an early metal's d and 0.7 for a metal's p."}, "notes": ["Our DFT code projects the states on free atoms' orbitals, made orthogonal by Löwdin's method, and our own script averages over energy, so counts and shares are approximate.", "A shell's centre is the mean energy of the middle 80% of its filled states, over all its element's atoms, and its marks are the means around their 10% and 90% points. Its count includes its share of the bonds, so a formally empty shell has one too.", "What a shell has below the lowest energy that is counted, as in the 2s bands of N, O and F, is left out, so its count can be short.", "Energies are from the Fermi level, and states are counted down to −12 eV. A shell may have gaps between its marks, so its centre is a mean and needn't be a level. Weight in a distant band can pull a mark far out, and the centre too.", "Densities of states are of both spins, and are converged to about 5%, except beside narrow peaks and in dips. Those at the Fermi level are averaged over about 0.1 eV, so beside a steep edge they take in its tail.", "The rest of the states lies in shells that aren't named, such as most elements' outer s, or in no orbital, as between the atoms. Most metals' empty p shells aren't projected on, so their neighbours' counts and shares take in part of that weight.", "The d shell of La is wide enough to take in part of the neighbours' states, so its weight in the filled states and at the Fermi level can be too high.", "The f shell of La is empty in the free atom, so its count is mixed in from other states, and its weight in the filled states and at the Fermi level depends much on the projection."], "values": {"filled_shells": {"La 5d": {"electrons_per_atom": 1.6, "centre_eV": -3.09, "lower_mark_eV": -5.1, "upper_mark_eV": -0.3}, "La 4f": {"electrons_per_atom": 0.2, "centre_eV": -2.72, "lower_mark_eV": -4.6, "upper_mark_eV": -0.2}, "Ti 3d": {"electrons_per_atom": 2.3, "centre_eV": -3.9, "lower_mark_eV": -5.8, "upper_mark_eV": -0.4}, "N 2p": {"electrons_per_atom": 4.0, "centre_eV": -4.07, "lower_mark_eV": -5.8, "upper_mark_eV": -2.6}}, "states_at_the_fermi_level_per_eV_per_atom": 0.39, "mean_states_per_eV_per_atom_in_ranges_from_the_fermi_level": {"−1.5 to 0 eV": 0.17, "−0.3 to 0 eV": 0.39, "0 to 0.3 eV": 0.37, "0 to 1.5 eV": 0.55}, "shares_at_the_fermi_level_percent": {"Ti 3d": 43, "La 5d": 36, "N 2p": 11, "La 4f": 7, "the rest": 3}, "states_at_the_fermi_level_per_eV_per_atom_of_its_element": {"La 5d": 0.56, "La 4f": 0.11, "Ti 3d": 0.67, "N 2p": 0.083}}, "structure": {"origin_choice": 2, "cell": {"a": 3.51, "b": 4.098, "c": 7.78}, "sites": [["La", "2a", 0.25, 0.25, 0.1593], ["Ti", "2a", 0.25, 0.25, 0.5815], ["N", "2a", 0.25, 0.25, 0.8352], ["N", "2b", 0.25, 0.75, 0.5575]], "relaxed_in": "r²SCAN", "starting_structure": "a calculated one, made by putting other elements into a structure from the Materials Project or the Crystallography Open Database and relaxing it with the learned potential PET-OMat"}, "ground_state": {"method": "r²SCAN", "program": "our DFT code", "energy_above_hull_meV_per_atom": 22, "magnetic_order": "none"}, "notes_on_the_results": {"notes": ["Within 1.5 eV of the Fermi level the density of states, per eV and atom and averaged over about 0.1 eV, is highest (0.94) at the upper end of that range. Unaveraged, it is under 0.002, as in a gap or a very light band, from about −1.73 to −1.03 eV."]}, "run_times": {"this_property": ["Our DFT code, r²SCAN single point with density of states (8 atoms, 450 k-points, 2,736-point k-mesh for the density of states): 14 s on 16 vCPUs (AMD EPYC)."]}}